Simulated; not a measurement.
{"formula": "FeNi4Zn5", "space_group": "P4/mmm", "property": "magnetic moments under pressure", "method": {"name": "r²SCAN, from cells of slightly less and more volume with the shape and atoms relaxed, at 0 K", "program": "dft", "known_error": "In our tests of r²SCAN on three strongly magnetic metals, the net moment's fall with pressure was within 12% of the measured one in two of them, but three times too small in YFe₂, and in 29 crystals whose d ln m/d ln V was 1 or more, another meta-GGA found no magnetic order in half, and typically differed by a factor of two in the rest."}, "notes": ["The remaining notes are on the crystal's structure and ground state.", "r²SCAN puts the magnetic metals Cr, Fe and Co too low in energy beside many of their compounds, so one that has been made can seem unstable, most of all where that element is among its competing phases.", "r²SCAN can give a metal moments that are too large, or that the real one lacks, and can choose the wrong order."], "caution": "The crystal's structure or ground state is in some doubt; see the notes after the results.", "structure": {"cell": {"a": 2.661, "c": 16.643}, "sites": [["Fe", "1a", 0, 0, 0], ["Ni", "2g", 0, 0, 0.2074], ["Ni", "2g", 0, 0, 0.4026], ["Zn", "1d", 0.5, 0.5, 0.5], ["Zn", "2h", 0.5, 0.5, 0.1097], ["Zn", "2h", 0.5, 0.5, 0.305]], "relaxed_in": "r²SCAN", "starting_structure": "a calculated one from the Alexandria database"}, "values": {"log_moment_slope_with_log_volume": 0.88, "hydrostatic_bulk_modulus_GPa": 159}, "ground_state": {"method": "r²SCAN", "program": "dft", "energy_above_hull_meV_per_atom": 26, "magnetic_order": "antiferromagnetic", "kind_of_order_is_decided_in_this_method": false}, "notes_on_the_results": {"notes": ["With 2% less and more volume (steps of 0.02 in ln V), and the shape and atoms relaxed, in the same magnetic order, the pressure changes by +3.33 and −3.03 GPa, which is a bulk modulus of 159 GPa. Each 1% of volume changes a by 0.32% and c by 0.36%.", "The integral of the spin density's size, which is 0.33 μB per atom, changes by −1.77% when squeezed and by +1.75% when stretched, so d ln m/d ln V is 0.88.", "The remaining notes are on the crystal's structure and ground state.", "The magnetic order is undecided, since the lowest states are too close to rank with confidence."]}, "run_times": {"this_property": ["r²SCAN relaxation in a fixed cell, 7 runs (20 atoms, 338 k-points, spin-polarised): from 22 s (2 steps) to 54 s (3 steps) on 16 vCPUs (Intel Xeon), summing to 4.6 min."]}}